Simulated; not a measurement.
{"formula": "HfZr3S8", "space_group": "R-3m", "property": "Seebeck coefficient against doping and temperature", "of": {"carriers": "electrons"}, "method": {"name": "Boltzmann equation at a constant relaxation time, on r²SCAN's bands with spin–orbit coupling and without rVV10", "program": "The DFT code and BoltzTraP2 26.3.1", "known_error": "In our only tests with gaps over 1 eV in r²SCAN, on three oxides and TiCoSb, whose gaps reach 2.2 eV, it fell short of all 14 measured coefficients, typically by a third."}, "notes": ["BoltzTraP2 interpolated the bands from 498 k-points that symmetry leaves distinct, and misses further points near the edges by about 2 meV.", "Each mass is that of one parabolic band with as many electrons and the same conductivity or Seebeck coefficient. Those are of the electrons alone, and count the undoped crystal's own among them.", "The values without an axis are for grains of all orientations side by side.", "While one sign of carrier conducts, the coefficient depends on how the relaxation time changes with energy, and not on its length. The second set of values has scattering in proportion to the density of states, which in doped crystals missed measurements by more, nearly always falling short, and sometimes had the wrong sign.", "The highest power factor is sought among the dopings of 10¹⁷ to 10²¹ per cm³ that give the coefficient the carriers' own sign, and leave the Fermi level within 0.5 eV of the gap.", "Doping only moves the Fermi level in the static crystal's bands, which is crude at 10²¹ per cm³. Phonon drag and polarons are left out, and whether the crystal can be so doped or so heated isn't calculated.", "The remaining notes are on the crystal's structure and ground state.", "The gap in r²SCAN+rVV10 is typically 20 to 30% too narrow, by our tests."], "caution": "Some of these results are doubtful; see the notes after them.", "structure": {"cell": {"a": 7.334, "c": 18.008}, "sites": [["Hf", "3a", 0, 0, 0], ["Zr", "9e", 0.5, 0, 0], ["S", "6c", 0, 0, 0.2533], ["S", "18h", 0.1653, 0.8347, 0.0798]], "relaxed_in": "r²SCAN+rVV10", "starting_structure": "a calculated one from the Alexandria database"}, "values": {"net_doping_per_cm3": [1e+18, 1e+19, 1e+20, 1e+21], "seebeck_coefficient_microvolt_per_K": {"300 K": [-538, -344, -168, -49], "600 K": [-642, -444, -252, -94], "900 K": [-635, -499, -305, -131]}, "seebeck_coefficient_with_scattering_by_density_of_states_microvolt_per_K": {"300 K": [-424, -240, -110, -23], "600 K": [-561, -366, -187, -50], "900 K": [-586, -428, -238, -76]}, "seebeck_coefficient_by_axis_microvolt_per_K": {"a": {"300 K": [-539, -346, -170, -50], "600 K": [-645, -447, -255, -97], "900 K": [-662, -504, -309, -135]}, "c": {"300 K": [-533, -339, -163, -43], "600 K": [-633, -435, -243, -81], "900 K": [-536, -483, -289, -110]}}, "conductivity_over_relaxation_time_1e18_per_ohm_m_s": {"300 K": [0.045, 0.45, 4.5, 43], "600 K": [0.044, 0.45, 4.4, 41], "900 K": [0.047, 0.43, 4.2, 39]}, "conductivity_over_relaxation_time_by_axis_1e18_per_ohm_m_s": {"a": {"300 K": [0.052, 0.52, 5.3, 51], "600 K": [0.052, 0.52, 5.2, 50], "900 K": [0.055, 0.51, 5.1, 48]}, "c": {"300 K": [0.03, 0.3, 3.0, 25], "600 K": [0.029, 0.29, 2.8, 24], "900 K": [0.03, 0.26, 2.5, 21]}}, "undoped_seebeck_coefficient_microvolt_per_K": {"600 K": -212, "900 K": -143}, "undoped_seebeck_coefficient_with_scattering_by_density_of_states_microvolt_per_K": {"600 K": -497, "900 K": -280}, "undoped_seebeck_coefficient_by_axis_microvolt_per_K": {"a": {"600 K": -569, "900 K": -337}, "c": {"600 K": 370, "900 K": 235}}, "undoped_conductivity_over_relaxation_time_1e18_per_ohm_m_s": {"600 K": 0.00026, "900 K": 0.018}, "undoped_conductivity_over_relaxation_time_by_axis_1e18_per_ohm_m_s": {"a": {"600 K": 0.00024, "900 K": 0.017}, "c": {"600 K": 0.00029, "900 K": 0.018}}, "undoped_carriers_of_each_sign_per_cm3": {"600 K": 3500000000000000.0, "900 K": 2.4e+17}, "fermi_level_above_the_conduction_band_bottom_eV": {"300 K": [-0.08, -0.02, 0.06, 0.24], "600 K": [-0.23, -0.11, 0.02, 0.23], "900 K": [-0.41, -0.23, -0.04, 0.21]}, "conductivity_mass_in_electron_masses": {"300 K": [0.63, 0.63, 0.62, 0.66], "600 K": [0.63, 0.63, 0.63, 0.68], "900 K": [0.66, 0.66, 0.67, 0.72]}, "seebeck_mass_in_electron_masses": {"300 K": [1.4, 1.4, 1.6, 1.6], "600 K": [1.6, 1.6, 1.6, 1.7], "900 K": [1.6, 1.6, 1.6, 1.7]}, "highest_power_factor_over_relaxation_time_1e10_W_per_m_K2_s": {"300 K": 14, "600 K": 39, "900 K": 67}, "doping_at_that_power_factor_per_cm3": {"300 K": 2e+20, "600 K": 5e+20, "900 K": 8e+20}, "seebeck_coefficient_at_that_power_factor_microvolt_per_K": {"300 K": -119, "600 K": -136, "900 K": -143}, "gap_of_these_bands_eV": 1.12}, "ground_state": {"method": "r²SCAN+rVV10", "program": "dft", "energy_above_hull_meV_per_atom": 8, "magnetic_order": "none"}, "notes_on_the_results": {"notes": ["The undoped crystal's own electrons and holes change the coefficient by 10 μV/K or more up to 10¹⁸ per cm³ at 900 K, and the second set's often at heavier doping and lower temperature too. Those values hang on the gap, and on giving electrons and holes the same relaxation time. r²SCAN usually makes a gap too narrow. HSE06 gives these bands a gap of 1.60 eV.", "The bands have a gap of 1.12 eV, against a gap of 1.12 eV without spin–orbit coupling.", "Within 0.3 eV of their bottom, the conduction bands have minima at Γ (one valley) and at Γ (one valley, shared by 2 bands, 0.03 eV higher).", "The undoped values hang on the gap, and the coefficient above all on the assumption that electrons and holes have the same relaxation time. At 600 K they hold only for a perfect crystal, since a real one's defects can outnumber so few carriers. At 600 K the coefficient can be tens of μV/K off, since the sums count no state over 18 kT from the Fermi level. At 300 K the gap is too wide for the sums to give them.", "The remaining notes are on the crystal's structure and ground state.", "The crystal's relaxation began in space group C2/m with 12 atoms in the primitive cell, and ended within 0.03 Å of the higher symmetry of space group R-3m."]}, "run_times": {"this_property": ["r²SCAN single point, 2 runs (12 atoms): 11 s (3×3×3 k-mesh) and 15 s (5×5×5 k-mesh) on 4 vCPUs (AMD EPYC).", "r²SCAN single point with band energies (12 atoms, 3×3×3 k-mesh, bands at 78 k-points): 9 s on 16 vCPUs (AMD EPYC).", "r²SCAN single point with band energies (12 atoms, 3×3×3 k-mesh, bands at 14 k-points): 11 s on 4 vCPUs (AMD EPYC).", "r²SCAN+SOC single point with band energies, 3 runs (12 atoms, 3×3×3 k-mesh): from 14 s (bands at 39 k-points) to 50 s (bands at 229 k-points) on 16 vCPUs (AMD EPYC), summing to 1.9 min.", "BoltzTraP2, band interpolation and Boltzmann transport (12 atoms, 11 bands, 498 irreducible k-points): 7 s on 4 vCPUs (AMD EPYC).", "BoltzTraP2, band interpolation and search for valleys (12 atoms, 11 bands, 498 irreducible k-points): 4 s on 4 vCPUs (AMD EPYC).", "Together these used 36 vCPU-minutes."]}}